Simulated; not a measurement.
{"material": "amorphous Hf₇₀Zn₃₀ oxide", "nominal_atomic_percent": {"Hf": 25.93, "O": 62.96, "Zn": 11.11}, "how_its_cells_were_made": "The learned potential PET-MAD-S 1.6 cooled 6 melts of about 100 atoms (starting temperature 4200 to 4500 K) at 92 to 99 K/ps, with its pressure corrected to DFT's, to 45% of their starting temperature, and then to 300 K in a few ps. VASP, in r²SCAN+rVV10 without spin, then relaxed each glass's atoms and volume at 0 K. Springs kept the hot anions from pairing. So fast a quench leaves more disorder than a real glass has, and the composition may really crystallise or unmix.", "cells": 6, "density": {"method": "The volume that VASP's r²SCAN+rVV10 gave after the learned potential's quench.", "known_error": "It was 4% from the measured density (root mean square) in 45 oxide glasses and dense films.", "g_per_cm3": 8.69}, "thermal_conductivity": {"method": "Calculated by the harmonic theory of Allen and Feldman, in r²SCAN+rVV10 without spin, by our plane-wave PAW DFT code. That relaxed each cell's atoms again at its volume, to 0.003 eV/Å, and found its force constants by perturbation theory, at 500 eV and Γ. They were interpolated to 4×4×4 wavevectors, with the long-ranged forces of the Born charges. A mode's diffusivity sums its couplings to the others by the heat flux, and we gave that sum's delta function a Gaussian's standard deviation of 1 to 1.1 meV, which is four spacings of the lower half of the modes. The modes have Bose–Einstein statistics, and the structure is frozen at every temperature. Anharmonicity, the long free paths of sound waves, any electrons' heat and a film's interfaces are left out.", "known_error": "It usually reads low, and it failed its check on films. For about 55 bulk oxide glasses at room temperature, it gave a median 0.8 of the measured value, and 0.65 to 1.1 for eight in ten. About a quarter of those were measured as diffusivities, which we multiplied by our own heat capacities. For 19 oxide and nitride films the median was 0.8 too, but that range was 0.5 to 1.6, and it predicted the changes between one laboratory's films no better than assuming none. In–Zn and In–Ga–Zn oxides read 0.45 to 0.75, and no oxide of Hf or Zr could be checked. Other temperatures are nearly unchecked, and the cold values can be much lower still, as Si₃N₄'s was at 100 K.", "numerical_tests": "In tests on three to fourteen oxide cells each, other k-points, a higher cutoff or HSE06 moved the value at 300 K by under 2%. Twice the atoms moved Al₂O₃'s by 2%, and SiO₂'s by −1 ± 8%. VASP's force constants, with our own sum, agreed within 3% in two cells.", "at_300_k_w_per_m_k": 0.838, "its_standard_error_over_the_cells": 0.01, "by_cell_at_300_k_w_per_m_k": {"1": 0.869, "2": 0.837, "3": 0.832, "4": 0.788, "5": 0.872, "6": 0.832}, "thermal_diffusivity_at_300_k_mm2_per_s": 0.319, "by_temperature_w_per_m_k": {"100 K": 0.426, "150 K": 0.58, "200 K": 0.695, "250 K": 0.779, "300 K": 0.838, "400 K": 0.913, "500 K": 0.953, "600 K": 0.978}}, "minimum_thermal_conductivity": {"method": "Cahill and Pohl's formula, for comparison, with the speeds of sound from Voigt's averages of VASP's r²SCAN+rVV10 elastic constants. For those a learned potential proposed how the ions follow a strain.", "known_error": "For about 75 oxides and nitrides, the value at 300 K was a median 1.0 times the measured one, and 0.7 to 1.6 for eight in ten. Such cells' Young's moduli average about a fifth under the measured ones, so the speeds are probably a tenth low.", "longitudinal_and_transverse_speeds_km_per_s": [4.7, 2.38], "at_300_k_w_per_m_k": 0.9, "at_high_temperature_w_per_m_k": 0.99}, "thermodynamics": {"method": "Our harmonic sums over the same r²SCAN+rVV10 modes of our DFT code, at constant volume.", "known_error": "They weren't checked against measurements. They leave out anharmonicity, expansion, the glass transition and the configurational entropy.", "heat_capacity_j_per_g_k": {"100 K": 0.134, "150 K": 0.195, "200 K": 0.242, "250 K": 0.277, "300 K": 0.303, "400 K": 0.335, "500 K": 0.353, "600 K": 0.364}, "vibrational_entropy_at_300_k_j_per_k_and_mole_of_atoms": 21.3, "zero_point_energy_mev_per_atom": 64.8}, "vibrations": {"method": "Our sums over the same harmonic r²SCAN+rVV10 modes and Allen–Feldman diffusivities of our DFT code, with the cells pooled. A participation ratio is 1 where all atoms share a mode's energy equally.", "known_error": "They weren't checked against measurements. In four cells of various glasses, VASP's wavenumbers agreed within about 5 cm⁻¹ (root mean square). So small a cell describes the lowest band poorly, and overstates a localised mode's participation ratio.", "columns": ["per cent of the modes", "their mean diffusivity in mm²/s", "per cent of the conductivity at 300 K", "their mean participation ratio at Γ", "per cent of the infrared intensity at Γ, by the Born charges of every cell"], "by_wavenumber_per_cm": {"0 to 50": [2.1, 0.736, 6.2, 0.17, 0.2], "50 to 100": [9.1, 0.428, 15.7, 0.26, 0.9], "100 to 150": [11.4, 0.361, 16.2, 0.29, 1.4], "150 to 200": [9.4, 0.338, 12.2, 0.34, 3.3], "200 to 250": [8.5, 0.239, 7.5, 0.35, 5.3], "250 to 300": [6.7, 0.234, 5.5, 0.35, 12.3], "300 to 350": [6.2, 0.273, 5.7, 0.32, 15.0], "350 to 400": [6.4, 0.299, 6.0, 0.31, 16.4], "400 to 450": [6.7, 0.308, 6.1, 0.32, 13.7], "450 to 500": [7.2, 0.293, 5.7, 0.31, 11.1], "500 to 550": [6.3, 0.275, 4.3, 0.29, 7.1], "550 to 600": [5.5, 0.262, 3.2, 0.27, 4.9], "600 to 650": [4.3, 0.273, 2.4, 0.25, 2.9], "650 to 700": [3.4, 0.29, 1.8, 0.24, 2.1], "700 to 750": [3.4, 0.224, 1.2, 0.2, 1.7], "750 to 800": [2.5, 0.118, 0.4, 0.12, 1.3], "800 to 850": [0.8, 0.034, 0.0, 0.06, 0.4], "850 to 900": [0.1, 0.001, 0.0, 0.03, 0.0]}}, "dielectric_response": {"method": "Perturbation theory in r²SCAN+rVV10 by our DFT code, on a shifted 2×2×2 mesh, with the ions' part from the harmonic modes at Γ. One soft mode can dominate that part in a cell, so these are medians over every cell.", "known_error": "These weren't themselves checked against measurements. In 356 oxide cells both constants were a median 2% above those of a method in VASP, whose static constant erred by about 25% against measured oxides. That one was 1.6 to 1.8 times too high for five of nine films with much La or Zr, and only 0.4 to 0.6 of the four highest measured constants, those of Nb₂O₅, SrTa₂O₆, LaLuO₃ and a bismuth borate.", "electronic_dielectric_constant": 4.3, "static_dielectric_constant": 18.9, "mean_born_charges_e": {"Hf": 4.91, "O": -2.42, "Zn": 2.24}}, "run_times": ["r²SCAN+rVV10 relaxation, perturbation theory with a field and Allen–Feldman sums in our DFT code, 6 runs (100 to 102 atoms): 787 to 903 s each on 16 vCPUs (AMD EPYC)."]}